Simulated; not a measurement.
{"material": "amorphous Sb₅₄Ge₁₃Te₃₃", "nominal_atomic_percent": {"Ge": 13.0, "Sb": 54.0, "Te": 33.0}, "how_its_cells_were_made": "A learned potential (a NEP) cooled 6 melts of about 100 atoms (starting temperature 1200 K) at 0.7 to 2.1 K/ps, under 0.3 GPa, and another, PET-MAD, annealed them. VASP, in r²SCAN+rVV10 without spin, then relaxed each glass's atoms and volume at 0 K. The melts were cooled under a load, which was chosen to bring six trial glasses near their measured densities. So fast a quench leaves more disorder than a real glass has, and the composition may really crystallise or unmix.", "cell": "Number 3 of 6. One cell's values scatter about the glass's.", "atoms_in_the_cell": {"Ge": 13, "Sb": 54, "Te": 33}, "structure": {"method": "A learned potential's quench, last relaxed in r²SCAN+rVV10 by our DFT code.", "cubic_cell_side_angstrom": 14.925, "positions_angstrom": {"Ge": [[8.3, 8.87, 3.38], [7.09, 3.61, 9.58], [14.03, 13.34, 3.25], [2.47, 0.69, 2.07], [3.94, 5.99, 8.52], [9.29, 7.02, 2.04], [0.32, 4.34, 6.62], [14.81, 6.61, 5.82], [5.5, 13.8, 0.56], [11.42, 7.37, 0.67], [5.2, 13.48, 2.98], [12.36, 3.65, 13.9], [14.07, 10.37, 9.94]], "Sb": [[11.58, 4.55, 4.42], [7.97, 1.83, 13.93], [7.4, 5.83, 5.97], [2.49, 4.23, 1.11], [8.83, 4.87, 3.59], [4.31, 7.38, 10.8], [12.21, 7.11, 5.61], [2.6, 12.9, 5.71], [6.05, 8.15, 4.91], [6.17, 2.58, 3.31], [4.91, 5.45, 12.86], [1.52, 4.98, 8.96], [1.27, 13.3, 1.62], [11.47, 0.32, 0.96], [0.6, 2.54, 2.53], [7.11, 8.92, 13.88], [9.0, 0.78, 8.06], [7.27, 1.03, 10.41], [4.12, 0.63, 4.13], [7.61, 5.0, 11.86], [5.69, 2.95, 0.46], [13.74, 3.88, 10.25], [12.56, 6.36, 9.37], [0.73, 6.48, 0.97], [3.16, 11.69, 3.12], [1.53, 2.92, 13.55], [0.23, 7.52, 8.45], [7.36, 13.41, 4.55], [1.0, 12.08, 13.18], [4.59, 7.07, 2.66], [12.76, 0.84, 3.52], [1.58, 7.83, 11.8], [12.65, 8.68, 3.21], [1.83, 2.67, 5.2], [2.65, 8.22, 14.49], [10.01, 12.37, 2.88], [0.4, 9.93, 3.48], [1.32, 14.4, 8.53], [10.42, 11.78, 10.18], [3.64, 8.0, 6.82], [7.56, 7.82, 11.12], [5.35, 3.93, 7.56], [12.74, 0.06, 11.86], [12.64, 7.6, 11.96], [13.15, 12.02, 5.57], [10.19, 9.07, 11.5], [5.12, 9.86, 8.4], [5.21, 11.66, 11.88], [1.64, 7.36, 3.71], [7.73, 9.83, 7.01], [3.88, 0.85, 14.7], [5.27, 14.57, 8.87], [13.94, 12.63, 8.35], [8.1, 13.98, 14.88]], "Te": [[13.06, 3.22, 7.45], [8.01, 12.17, 8.74], [7.18, 6.55, 0.54], [11.1, 14.13, 5.21], [9.81, 9.66, 14.25], [4.1, 4.8, 4.29], [3.78, 14.02, 11.34], [2.15, 10.58, 11.04], [0.42, 0.74, 10.95], [3.65, 3.3, 11.65], [11.7, 10.02, 8.38], [0.2, 0.41, 6.05], [9.32, 3.63, 8.14], [13.92, 0.92, 14.62], [10.46, 10.08, 4.59], [14.83, 5.17, 12.93], [0.94, 10.57, 6.27], [11.38, 2.69, 11.43], [10.78, 5.89, 13.34], [0.36, 9.85, 14.83], [11.92, 14.43, 9.05], [9.03, 7.36, 7.77], [7.83, 12.8, 12.26], [7.52, 10.88, 1.91], [3.47, 1.77, 8.25], [8.34, 0.56, 2.82], [12.77, 5.09, 1.95], [12.49, 12.0, 1.43], [13.21, 11.76, 12.18], [6.73, 0.74, 6.31], [5.12, 11.51, 6.06], [4.28, 11.64, 14.57], [10.09, 2.93, 0.62]]}}, "density": {"method": "The volume that VASP's r²SCAN+rVV10 gave after the learned potential's quench.", "known_error": "It was about 4% under the measured density in 32 chalcogenide glasses and films.", "g_per_cm3": 5.86}, "thermal_conductivity": {"method": "Calculated by the harmonic theory of Allen and Feldman, in r²SCAN+rVV10 without spin, by our plane-wave PAW DFT code. That relaxed the cell's atoms again at its volume, to 0.003 eV/Å, and found its force constants by perturbation theory, at 300 eV and Γ. They were interpolated to 4×4×4 wavevectors. The long-ranged forces of the Born charges are left out in this cell, where the filled and empty levels at that k-point, which may be a defect's, lie within 0.5 eV, and the levels there are smeared by 0.05 eV. A mode's diffusivity sums its couplings to the others by the heat flux, and we gave that sum's delta function a Gaussian's standard deviation of 0.29 meV, which is four spacings of the lower half of the modes. The modes have Bose–Einstein statistics, and the structure is frozen at every temperature. Anharmonicity, the long free paths of sound waves, any electrons' heat and a film's interfaces are left out.", "known_error": "It usually reads low, and it failed its check on changes. For about 35 chalcogenide glasses and films at room temperature, it gave a median of about 0.75 of the measured value, and 0.6 to 1.15 for eight in ten. Most bulk selenides read about 0.7, as did Ge₂Sb₂Te₅, the best-measured film, while one laboratory's films and two Te-rich glasses mostly read high. It followed the changes among bulk Ge–Ga–Se glasses, but among like tellurides it did worse than assuming none. Other temperatures are unchecked, and many such glasses soften or crystallise below 600 K.", "cautions": ["Some of these results are doubtful; see the notes after them."], "at_300_k_w_per_m_k": 0.162, "along_x_y_and_z_at_300_k_w_per_m_k": [0.168, 0.157, 0.16], "by_temperature_w_per_m_k": {"100 K": 0.151, "150 K": 0.158, "200 K": 0.16, "250 K": 0.161, "300 K": 0.162, "400 K": 0.162, "500 K": 0.163, "600 K": 0.163}, "notes_on_the_results": {"cautions": ["In this cell, some interpolated modes away from Γ are imaginary, and are left out."]}}, "notes_on_the_results": {"remarks": ["4 of the 6 melts showed Bragg peaks at first, and ended amorphous only when cooled again, faster."]}, "run_times": ["r²SCAN+rVV10 relaxation, perturbation theory and Allen–Feldman sums in our DFT code (100 atoms): 2,046 s on 16 vCPUs (AMD EPYC)."]}